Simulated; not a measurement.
{"formula": "FeRuRhSn", "space_group": "F-43m", "property": "magnetocrystalline anisotropy and orbital moments", "method": {"name": "r²SCAN with spin–orbit coupling, by second variation with a local stand-in for r²SCAN's exchange–correlation kernel in the spins' response", "program": "dft", "known_error": "We haven't tested its orbital moments against measurements."}, "notes": ["Orbital moments are means over a site's atoms, within atomic spheres, in second variation, and positive where parallel to the atom's spin.", "The finest k-mesh has 729 points, with 46 empty bands and a smearing of 0.1 eV.", "The remaining notes are on the crystal's structure and ground state.", "The magnetic orders were compared without spin–orbit coupling, which is strong on Ru, and can change which is lowest.", "r²SCAN can give a metal moments that are too large, or that the real one lacks, and can choose the wrong order."], "values": {"anisotropy_constant_MJ_per_m3": null, "spin_magnetisation_T": 0.91, "orbital_moments_μB": {"spins along a": {"Fe": 0.052, "Ru": 0.012, "Rh": 0.025}}}, "structure": {"cell": {"a": 6.202}, "sites": [["Fe", "4a", 0, 0, 0], ["Ru", "4c", 0.25, 0.25, 0.25], ["Rh", "4d", 0.75, 0.75, 0.75], ["Sn", "4b", 0.5, 0.5, 0.5]], "relaxed_in": "r²SCAN", "starting_structure": "a calculated one from the Alexandria database"}, "ground_state": {"method": "r²SCAN", "program": "dft", "energy_above_hull_meV_per_atom": 0, "magnetic_order": "ferromagnetic"}, "notes_on_the_results": {"notes": ["Spin–orbit coupling is added to the collinear state by second variation. In r²SCAN the spin moments within atomic spheres are Fe 3.40, Ru 0.85, Rh 0.53 μB.", "The crystal and its order are cubic, so to second order in the coupling no direction is favoured. The fourth-order constant that is left isn't calculated. In a metal it is usually some hundredths of a MJ/m³, but can be much more where an atom has a large orbital moment."]}, "run_times": {"this_property": ["r²SCAN single point with force-theorem magnetic anisotropy (4 atoms, 9×9×9 k-mesh, spin-polarised): 56 s on 4 vCPUs (Intel Xeon)."]}}